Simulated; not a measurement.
{"formula": "La3MoO7", "space_group": "Pmn2_1", "property": "magnetic ground state among collinear orders", "method": {"name": "r²SCAN+U (U = 2.7 eV on Mo)", "program": "dft", "known_error": "On oxides and halides with a U in our tests, it told rightly whether a magnet has a net moment or is an antiferromagnet in 158 of 184, missed measured ordered moments by 0.3 μB on average, and gave an order to 10 of 11 that really have none."}, "notes": ["The moments are spins alone, and a site's is that within a sphere whose radius is about 0.4 of its atom's shortest bond. That holds only a third to three quarters of a 4d or 5d ion's spin.", "A label such as Mo2 counts that element's sites, in the structure's order.", "The gap in r²SCAN+U may be too narrow, but a U on Mo or W can also open a gap in a crystal that is really a metal.", "A U can give moments to a compound with one d electron that really has none, as it does the metal SrVO₃, and VO₂, whose ions really pair.", "With a U, an order of the d orbitals can distort a crystal far more than it really does."], "caution": "Some of these results are doubtful; see the notes after them.", "structure": {"cell": {"a": 11.149, "b": 7.716, "c": 7.625}, "sites": [["La", "2a", 0, 0.2414, 0], ["La", "2a", 0, 0.7419, 0.0624], ["La", "4b", 0.2216, 0.499, 0.7301], ["La", "4b", 0.2244, 0.9982, 0.3407], ["Mo", "2a", 0, 0.2534, 0.5319], ["Mo", "2a", 0, 0.7527, 0.5367], ["O", "2a", 0, 0.0043, 0.4631], ["O", "2a", 0, 0.5037, 0.6081], ["O", "4b", 0.12, 0.7139, 0.344], ["O", "4b", 0.1214, 0.2148, 0.7324], ["O", "4b", 0.1259, 0.7906, 0.7065], ["O", "4b", 0.1311, 0.4956, 0.0109], ["O", "4b", 0.1316, 0.9974, 0.0641], ["O", "4b", 0.1336, 0.2922, 0.3842]], "relaxed_in": "r²SCAN+U (U = 2.7 eV on Mo)", "starting_structure": "a calculated one from the Materials Project"}, "values": {"magnetic_order": "ferromagnetic", "kind_of_order_is_decided_in_this_method": false, "net_moment_μB_per_formula_unit": 1.0, "magnetisation_T": 0.071, "site_moments_μB": {"Mo2": 0.52, "Mo1": 0.54}, "list_of_orders": [{"order": "parallel spins", "energy_meV_per_magnetic_atom": 0}, {"order": "spins opposed in none of the Mo1–Mo2 pairs at 3.86 Å and half at 6.73 Å", "energy_meV_per_magnetic_atom": 0.0}, {"order": "spins opposed in none of the Mo1–Mo2 pairs at 3.86 Å and all at 6.73 Å", "energy_meV_per_magnetic_atom": 0.1}, {"order": "spins opposed in half of the Mo1–Mo2 pairs at 3.86 Å and half at 6.73 Å", "energy_meV_per_magnetic_atom": 8.0}, {"order": "spins opposed in all of the Mo1–Mo2 pairs at 3.86 Å and all at 6.73 Å", "energy_meV_per_magnetic_atom": 18.3}]}, "ground_state": {"method": "r²SCAN+U", "program": "dft", "energy_above_hull_meV_per_atom": 6}, "notes_on_the_results": {"notes": ["By their coarse meshes of k-points, the list's energies can be several meV off.", "The crystal's relaxation began in space group Pnma with 44 atoms in the primitive cell, and didn't keep that symmetry.", "The crystal lies 6 meV per atom above another structure of this formula, one from the Materials Project in space group P2_12_12_1.", "The magnetic order is undecided, since the lowest states are too close to rank with confidence. One of them has opposed spins and no net moment, and the values are for another. The pairs that O bridges at over 140° are Mo–O–Mo at 3.86 Å (147 to 149°).", "This is the lowest state found from 14 collinear starts. The list's distances and energies, per Mo, are from rougher runs with fewer k-points, on the structure relaxed from parallel spins. The gap depends on the order: in r²SCAN+U and on the same k-points, another state, with opposed spins and no net moment, has a gap that is 0.10 eV wider. The list leaves out further states, from +8.0 up.", "The electrons with a U may settle in several states, and this is the lowest that a search found in this cell. The orbitals with a U have less symmetry than the starting structure, and the atoms were free to follow. A run that starts from free atoms' orbitals, with high parallel spins, ends instead in another insulating state. Before DFT's relaxation, which may have begun from a structure that a learned potential had relaxed, that lies 7 meV per atom above the lowest state that a search of the orbitals finds."]}}